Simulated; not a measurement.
{"formula": "Tl2Cu2SnS4", "space_group": "Ibam", "property": "relaxed structure and ground state", "method": {"name": "OFR2", "program": "VASP 6.6.1", "in_general": "The crystal is relaxed with density functional theory in VASP, a plane-wave PAW code, using OFR2, a meta-GGA functional that takes the density's Laplacian in place of the orbitals' kinetic energy, with spin. DFT starts from a learned potential's guess (PET-MAD or PET-OMat) where that lies near the starting structure, and from the starting structure too where the guess goes far. A few collinear magnetic orders are tried wherever a moment survives, and the relaxation keeps the starting symmetry unless such an order lowers it. All this is at 0 K, for perfectly ordered crystals, without zero-point energy, spin–orbit coupling, a Hubbard U or long-range dispersion forces. VASP gives the energies, forces and stresses, and our own optimiser moves the atoms and the cell, with the stress corrected for the finite cutoff. In our tests 14 of 17 magnets with up to four atoms gave a result, for 4 to 38 core-hours each, and most larger ones hadn't after three hours on 16 CPUs. Its stress missed its energy's slope by enough to move the volumes of elemental H, Mn and Fe by 4 to 5%, and its forces on Zr were noisy by up to 0.08 eV/Å. Two elements that it doesn't take here converged in it to energies that seem too low by over 0.1 eV per atom, and a compound could do the same.", "caveats": ["Spin–orbit coupling, which is left out, may narrow or close this gap. In our tests on 202 insulators with thallium, pooled over methods from PBE and r²SCAN to hybrids and G₀W₀, it took 0.15 eV off the gap in the median, and up to 1.0.", "In our tests this functional took one or more elements, which it isn't run on, to energies that seem too low by over 0.1 eV per atom. A compound could do the same."]}, "values": {"volume_Å3_per_atom": 22.25, "density_g_per_cm3": 6.49, "formation_energy_eV_per_atom": -0.36, "band_gap_eV": 0.16, "least_direct_gap_eV": 0.63, "magnetic_order": "none"}, "structure": {"cell": {"a": 5.225, "b": 11.394, "c": 13.456}, "sites": [["Tl", "8j", 0.2391, 0.3786, 0], ["Cu", "8g", 0, 0.2725, 0.25], ["Sn", "4a", 0, 0, 0.25], ["S", "16k", 0.2359, 0.1313, 0.1426]], "relaxed_in": "OFR2", "starting_structure": "a measured one from the Crystallography Open Database", "before_relaxation": {"space_group": "Ibam", "cell": {"a": 5.379, "b": 11.268, "c": 13.413}, "sites": [["Tl", "8j", 0.2345, 0.3784, 0], ["Cu", "8g", 0, 0.2809, 0.25], ["Sn", "4a", 0, 0, 0.25], ["S", "16k", 0.2309, 0.1283, 0.1415]]}}, "measured": ["Measured at 175 K: a = 5.379 Å, b = 11.268 Å and c = 13.413 Å (McGuire et al., Chemistry of Materials, 2005; COD 4000522). The relaxed volume is 1.5% smaller. In the measured cell, the relaxed fractional coordinates put every atom within 0.10 Å of its measured place. One Cu atom's 2 nearest Cu in the measured crystal lie at a mean of 2.78 Å, and in the relaxed one the same atoms lie at a mean of 2.66 Å. Either the calculation or the measurement may be at fault, since published coordinates are often much less sure than the cell."], "notes_on_the_results": {"notes": ["Relaxed Tl₂Cu₂SnS₄: space group Ibam, 18 atoms in the primitive cell, 22.25 Å³ per atom, 6.49 g/cm³", "Neighbours: Tl has 8 S at 3.23 to 3.46 Å and 1 Tl at 3.73 Å [TlS₈ cube]. Cu has 4 S (2 at 2.28 and 2 at 2.49 Å) and 2 Cu at 2.66 Å [CuS₄ tetrahedron, angles 99 to 122°]. Sn has 4 S at 2.42 Å [SnS₄ tetrahedron, angles 104 to 119°]. S has 2 Cu at 2.28 and 2.49 Å, 1 Sn at 2.42 Å and 4 Tl at 3.23 to 3.46 Å. The shortest Cu–Sn distance is 3.10 Å, Tl–Cu 3.79 Å and Tl–Sn 3.88 Å.", "Formation energy: −0.360 eV per atom, from hcp Tl (space group P6_3/mmc), fcc Cu (space group Fm-3m), grey Sn (space group Fd-3m) and orthorhombic S₈ (space group Fddd).", "Magnetism: no moments survive from a start with parallel spins.", "Band gap (OFR2): 0.16 eV, indirect, from a point near k = (0.36, 0, 0) to Γ. The least direct gap is 0.63 eV, at Γ. Spin–orbit coupling, which is left out, may narrow or close this gap. In our tests on 202 insulators with thallium, pooled over methods from PBE and r²SCAN to hybrids and G₀W₀, it took 0.15 eV off the gap in the median, and up to 1.0. Here k is in the reciprocal axes of the conventional cell."]}, "run_times": {"this_calculation": ["VASP, OFR2 single point (18 atoms, 12 k-points, spin-polarised, light settings): 8.4 min on 4 vCPUs (AMD EPYC).", "VASP, OFR2 single point (18 atoms, 96 k-points): 5.3 min on 16 vCPUs (AMD EPYC).", "The learned potential PET-OMat, finite-difference Hessian to precondition DFT's relaxation, 2 runs (18 atoms): 9 to 10 s each on 4 vCPUs.", "VASP, OFR2 relaxation, 2 runs (18 atoms): 7.4 min (24 k-points, 4 steps) and 13 min (72 k-points, 3 steps) on 16 vCPUs.", "VASP, OFR2 single point with band energies (18 atoms, 72 k-points, bands at 99 k-points): 13 min on 16 vCPUs (AMD EPYC).", "Together these used 11 vCPU-hours."]}}